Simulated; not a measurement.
{"formula": "La2ONCl", "space_group": "C2/m", "property": "refractive index and optical absorption", "method": {"name": "r²SCAN by independent particles, moved to HSE06's gap, without excitons, local fields, phonons or spin–orbit coupling", "program": "dft", "known_error": "In our tests on 54 crystals with direct gaps over 1.2 eV, it missed the refractive index measured below the gap by 3% on average, while Abbe numbers were about a quarter too high, and absorption near the edge was often only half the measured."}, "notes": ["r²SCAN misplaces the f levels of La, so the transitions from or to them are unreliable.", "The onsets share the error of HSE06's gap. In our tests on 150 semiconductors to which it gave 1 to 4 eV, HSE06 missed the measured gap by 0.3 eV on average, and was up to about 1 eV too narrow in ionic ones.", "Coordinates of k are in the reciprocal axes of the conventional cell.", "The remaining notes are on the crystal's structure and ground state.", "The gap in r²SCAN is typically 20 to 30% too narrow, by our tests."], "values": {"refractive_index_at_long_wavelengths": 2.11, "electronic_permittivity": 4.43, "refractive_index_at_589_nm": 2.18, "refractive_index_at_589_nm_by_polarisation": {"at 13° from c": 2.07, "along b": 2.21, "at 52° from a": 2.25}, "birefringence_at_long_wavelengths": 0.162, "birefringence_at_589_nm": 0.179, "abbe_number": 20, "onset_of_direct_absorption_at_1_per_μm_eV": 3.46, "onset_above_band_gap_eV": 0.25, "onset_of_direct_absorption_at_10_per_μm_eV": 4.15, "direct_absorption_at_589_nm_per_μm": 0, "efficiency_of_an_ideal_solar_cell_0.5_μm_thick_by_direct_absorption_percent": 1.1}, "structure": {"cell": {"a": 13.634, "b": 4.086, "c": 10.106, "beta": 128.63}, "sites": [["La", "4i", 0.0635, 0, 0.3103], ["La", "4i", 0.3301, 0, 0.9395], ["O", "4i", 0.4347, 0, 0.8027], ["N", "4i", 0.1361, 0, 0.9122], ["Cl", "4i", 0.3307, 0, 0.3871]], "relaxed_in": "r²SCAN", "starting_structure": "a calculated one from the Alexandria database"}, "ground_state": {"method": "r²SCAN", "program": "dft", "energy_above_hull_meV_per_atom": 32, "magnetic_order": "none"}, "notes_on_the_results": {"notes": ["Every transition is moved up by 0.74 eV, which makes the least direct gap 3.45 eV, as in HSE06. The band gap in HSE06 is 3.21 eV, and without phonons nothing is absorbed between the two.", "The transition across r²SCAN's least direct gap, at a point near k = (0.54, 0.45, −0.05), is weak: its Kane energy 2|p|²/m is 0.12 eV, as a mean over polarisations. The first transition at that point whose mean Kane energy is 1 eV or more lies 2.40 eV higher.", "Some polarisation reaches 1 per μm at 3.45 eV, and at 3.90 eV all of them do, a spread of 0.46 eV. The first polarisation lies at 21° from a and the last nearly perpendicular to the ab plane, 77° apart.", "Up to 10 eV, the mean ε₂, smoothed by 0.1 eV, has peaks of 5.1 at 5.7 eV, 5.6 at 7.6 eV and 5.2 at 8.9 eV."]}, "run_times": {"this_property": ["HSE06 single point with band energies (10 atoms, 60 k-points, bands at 6 k-points): 13 s on 16 vCPUs (AMD EPYC).", "r²SCAN single point with independent-particle optics (10 atoms, 81 k-points, 130 bands, k·p interpolation between the k-points): 89 s on 4 vCPUs (Intel Xeon).", "r²SCAN single point with independent-particle optics (10 atoms, 81 k-points, 1 k-point for the optics, 68 empty bands): 16 s on 4 vCPUs (AMD EPYC).", "Together these used 10 vCPU-minutes."]}}